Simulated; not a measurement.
{"formula": "BiF5", "space_group": "I4/m", "property": "Raman spectrum", "method": {"name": "harmonic modes at Γ, from force constants by displacements in r²SCAN+rVV10, and Born charges and Raman tensors by perturbation theory in r²SCAN, with Placzek's formula for a powder's areas at 532 nm and 300 K, off resonance", "program": "The DFT code, with our own scripts for the modes, their symmetries and their areas", "known_error": "In our tests on 40 insulators, half of 110 measured Raman lines were met within 1.4%, and nine in ten within 7%; the line of largest area was the one that is measured strongest in 8 of 10 crystals (whose spectra we took from memory), and no efficiency was set against a measured one."}, "notes": ["Strongest means of largest area. Widths aren't calculated, and a narrow line may stand taller.", "Only a few kinds of bond are examined in naming a mode's motion, so it may also stretch others.", "The vibrations are calculated without spin–orbit coupling, which can shift them with such heavy atoms.", "The remaining notes are on the crystal's structure and ground state.", "The gap of a halide in r²SCAN+rVV10 is typically 25 to 35% too narrow, by our tests."], "caution": "Some of these results are doubtful; see the notes after them.", "values": {"lines_allowed_by_symmetry": 5, "strongest_line_cm-1": 576, "strongest_line_percent_of_area": 74, "strongest_line_efficiency_1e-9_per_cm_per_sr": 550, "total_efficiency_1e-9_per_cm_per_sr": 740, "lines": [{"frequency_cm-1": 126, "symmetry": "Ag", "area_percent_of_strongest": "<1", "kinetic_energy_and_motion": "F 100%"}, {"frequency_cm-1": 177, "symmetry": "Eg", "area_percent_of_strongest": 17, "kinetic_energy_and_motion": "F 100%"}, {"frequency_cm-1": 251, "symmetry": "Bg", "area_percent_of_strongest": 13, "kinetic_energy_and_motion": "F 100%"}, {"frequency_cm-1": 554, "symmetry": "Bg", "area_percent_of_strongest": 5, "kinetic_energy_and_motion": "F 100%; stretches Bi–F"}, {"frequency_cm-1": 576, "symmetry": "Ag", "area_percent_of_strongest": 100, "kinetic_energy_and_motion": "F 100%; stretches Bi–F"}], "optical_modes_by_where_symmetry_allows_them": {"Raman": "2Ag + 2Bg + Eg", "infrared": "2Au + 3Eu", "neither Raman nor infrared": "Bu"}, "mean_electronic_permittivity": 2.61}, "structure": {"cell": {"a": 6.29, "c": 4.26}, "sites": [["Bi", "2a", 0, 0, 0], ["F", "2b", 0, 0, 0.5], ["F", "8h", 0.1019, 0.2955, 0]], "relaxed_in": "r²SCAN+rVV10", "starting_structure": "a measured one from the Crystallography Open Database"}, "measured": ["The measured highest infrared-active phonon that isn't an LO mode is 618 cm⁻¹, at 293 K, by infrared spectroscopy, on a polycrystalline sample (Wassermann and Kraus, Acta Crystallographica Section E: Crystallographic Communications, 2024).", "A measured frequency includes anharmonicity, which a harmonic one leaves out, and a mode that the measurement doesn't see can lie higher."], "ground_state": {"method": "r²SCAN+rVV10", "program": "dft", "energy_above_hull_meV_per_atom": 0, "magnetic_order": "none"}, "notes_on_the_results": {"notes": ["In the vibration at 576 cm⁻¹, with the largest move of an atom taken as 0.1 Å, the first-order changes of length include 0.00 to +0.10 Å for Bi–F (1.97 to 2.13 Å long, and changing most at 1.97).", "For the three strongest lines, the sites with at least 15% of the kinetic energy are: F2 (100%) in the Ag line at 576 cm⁻¹; F2 (100%) in the Eg line at 177 cm⁻¹; F2 (100%) in the Bg line at 251 cm⁻¹. An element's sites are numbered in the structure's order.", "With a least direct gap of only 3.03 eV in r²SCAN+rVV10, the Raman strengths are rough, and in our test a gap of 1.2 eV gave ZnO the wrong strongest line. They grow fast as a gap narrows, so any error in the gap shows in them, and a laser of 2.33 eV that is near the real gap, or above it, gives other strengths, by resonance.", "A separate calculation of its harmonic spectrum, by frozen waves, found no imaginary mode at its own wavevectors.", "The remaining notes are on the crystal's structure and ground state.", "Its volume ends 8% smaller than in the measured structure from which it began. The calculation leaves out thermal and zero-point expansion.", "Learned potentials relaxed some other structures of this formula and put them higher, and DFT didn't calculate them, so one may still be lower."]}, "run_times": {"this_property": ["r²SCAN+rVV10 finite-difference Γ-point phonons with their ground state (6 atoms, 108 k-points): 11 s on 16 vCPUs (AMD EPYC).", "r²SCAN DFPT permittivity and Born charges with their ground state (6 atoms, 108 k-points, further k-points of its own for the field's response): 13 s on 4 vCPUs (AMD EPYC).", "r²SCAN DFPT Raman tensors and χ⁽²⁾ with their ground state (6 atoms, 4×4×4 k-mesh, 5×5×5 k-mesh for the density and further k-points of its own for the field's response): 12 s on 16 vCPUs (AMD EPYC).", "Together these used 7.0 vCPU-minutes."]}}